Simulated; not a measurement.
{"formula": "C3H4KN7O", "space_group": "P2_1", "property": "Raman spectrum", "method": {"name": "harmonic modes at Γ, from force constants by displacements in r²SCAN+rVV10, and Born charges and Raman tensors by perturbation theory in r²SCAN, with Placzek's formula for a powder's areas at 532 nm and 300 K, off resonance", "program": "The DFT code, with our own scripts for the modes, their symmetries and their areas", "known_error": "In our tests on 40 insulators, half of 110 measured Raman lines were met within 1.4%, and nine in ten within 7%; the line of largest area was the one that is measured strongest in 8 of 10 crystals (whose spectra we took from memory), and no efficiency was set against a measured one."}, "notes": ["Strongest means of largest area. Widths aren't calculated, and a narrow line may stand taller.", "Only a few kinds of bond are examined in naming a mode's motion, so it may also stretch others.", "Stability away from Γ wasn't calculated.", "The remaining notes are on the crystal's structure and ground state.", "The gap in r²SCAN+rVV10 is typically 20 to 30% too narrow, by our tests."], "caution": "Some of these results are doubtful; see the notes after them.", "structure": {"cell": {"a": 3.61, "b": 12.369, "c": 7.589, "beta": 94.21}, "sites": [["K", "2a", 0.0134, 0, 0.165], ["C", "2a", 0.2068, 0.7942, 0.8429], ["C", "2a", 0.3597, 0.142, 0.8106], ["C", "2a", 0.3934, 0.7506, 0.0027], ["O", "2a", 0.4762, 0.5459, 0.5735], ["N", "2a", 0.038, 0.3092, 0.4167], ["N", "2a", 0.0788, 0.4017, 0.3354], ["N", "2a", 0.0725, 0.895, 0.8292], ["N", "2a", 0.1398, 0.739, 0.6923], ["N", "2a", 0.3669, 0.2399, 0.738], ["N", "2a", 0.4906, 0.6449, 0.024], ["N", "2a", 0.4778, 0.8116, 0.1445], ["H", "2a", 0.2544, 0.2661, 0.6133], ["H", "2a", 0.2491, 0.0714, 0.7418], ["H", "2a", 0.3308, 0.5062, 0.4805], ["H", "2a", 0.3495, 0.6145, 0.5917]], "relaxed_in": "r²SCAN+rVV10", "starting_structure": "a measured one from the Crystallography Open Database"}, "values": {"lines_allowed_by_symmetry": 93, "strongest_line_cm-1": 1597, "strongest_line_percent_of_area": 15, "strongest_line_efficiency_1e-9_per_cm_per_sr": 150, "total_efficiency_1e-9_per_cm_per_sr": 960, "lines": [{"frequency_cm-1": 53, "symmetry": "A", "area_percent_of_strongest": 15, "kinetic_energy_and_motion": "N 50%, K 26%"}, {"frequency_cm-1": 55, "symmetry": "A", "area_percent_of_strongest": 8, "kinetic_energy_and_motion": "N 60%, C 21%; shifts C₃H₂N₇ groups"}, {"frequency_cm-1": 67, "symmetry": "A", "area_percent_of_strongest": 8, "kinetic_energy_and_motion": "N 57%, C 23%; shifts C₃H₂N₇ groups"}, {"frequency_cm-1": 83, "symmetry": "B", "area_percent_of_strongest": "<1", "kinetic_energy_and_motion": "N 65%, K 16%"}, {"frequency_cm-1": 88, "symmetry": "A", "area_percent_of_strongest": 9, "kinetic_energy_and_motion": "K 53%, N 24%, O 16%"}, {"frequency_cm-1": 92, "symmetry": "B", "area_percent_of_strongest": 28, "kinetic_energy_and_motion": "N 61%, C 19%, K 16%; turns C₃H₂N₇ groups"}, {"frequency_cm-1": 98, "symmetry": "A", "area_percent_of_strongest": 41, "kinetic_energy_and_motion": "N 71%, C 17%; turns C₃H₂N₇ groups"}, {"frequency_cm-1": 104, "symmetry": "B", "area_percent_of_strongest": 9, "kinetic_energy_and_motion": "N 50%, K 27%"}, {"frequency_cm-1": 114, "symmetry": "B", "area_percent_of_strongest": 21, "kinetic_energy_and_motion": "N 56%, K 31%; turns C₃H₂N₇ groups"}, {"frequency_cm-1": 115, "symmetry": "A", "area_percent_of_strongest": 13, "kinetic_energy_and_motion": "N 68%, K 24%"}, {"frequency_cm-1": 125, "symmetry": "A", "area_percent_of_strongest": 8, "kinetic_energy_and_motion": "N 50%, K 32%"}, {"frequency_cm-1": 127, "symmetry": "B", "area_percent_of_strongest": 1, "kinetic_energy_and_motion": "N 64%, O 16%; bends C₃H₂N₇ groups"}, {"frequency_cm-1": 130, "symmetry": "A", "area_percent_of_strongest": 3, "kinetic_energy_and_motion": "N 58%, O 23%"}, {"frequency_cm-1": 132, "symmetry": "B", "area_percent_of_strongest": 2, "kinetic_energy_and_motion": "N 66%, O 17%"}, {"frequency_cm-1": 140, "symmetry": "B", "area_percent_of_strongest": 2, "kinetic_energy_and_motion": "K 72%, N 15%"}, {"frequency_cm-1": 148, "symmetry": "B", "area_percent_of_strongest": 6, "kinetic_energy_and_motion": "N 58%, C 24%"}, {"frequency_cm-1": 157, "symmetry": "A", "area_percent_of_strongest": 4, "kinetic_energy_and_motion": "O 48%, K 27%"}, {"frequency_cm-1": 162, "symmetry": "B", "area_percent_of_strongest": 2, "kinetic_energy_and_motion": "O 46%, K 42%"}, {"frequency_cm-1": 170, "symmetry": "A", "area_percent_of_strongest": 6, "kinetic_energy_and_motion": "K 41%, N 32%"}, {"frequency_cm-1": 178, "symmetry": "B", "area_percent_of_strongest": "<1", "kinetic_energy_and_motion": "N 46%, C 29%, O 17%; bends C₃H₂N₇ groups"}, {"frequency_cm-1": 181, "symmetry": "A", "area_percent_of_strongest": "<1", "kinetic_energy_and_motion": "N 45%, C 35%; bends C₃H₂N₇ groups"}, {"frequency_cm-1": 188, "symmetry": "B", "area_percent_of_strongest": "<1", "kinetic_energy_and_motion": "N 61%, C 31%; bends C₃H₂N₇ groups"}, {"frequency_cm-1": 190, "symmetry": "A", "area_percent_of_strongest": "<1", "kinetic_energy_and_motion": "N 52%, O 26%; bends C₃H₂N₇ groups"}, {"frequency_cm-1": 195, "symmetry": "B", "area_percent_of_strongest": "<1", "kinetic_energy_and_motion": "O 53%, N 21%; shifts H₂O groups"}, {"frequency_cm-1": 206, "symmetry": "A", "area_percent_of_strongest": 3, "kinetic_energy_and_motion": "O 40%, N 34%, C 17%"}, {"frequency_cm-1": 231, "symmetry": "B", "area_percent_of_strongest": "<1", "kinetic_energy_and_motion": "O 67%, K 21%; shifts H₂O groups"}, {"frequency_cm-1": 232, "symmetry": "A", "area_percent_of_strongest": "<1", "kinetic_energy_and_motion": "O 58%, K 21%; shifts H₂O groups"}, {"frequency_cm-1": 404, "symmetry": "A", "area_percent_of_strongest": 6, "kinetic_energy_and_motion": "N 67%, C 30%; bends C₃H₂N₇ groups"}, {"frequency_cm-1": 405, "symmetry": "B", "area_percent_of_strongest": 1, "kinetic_energy_and_motion": "N 68%, C 30%; bends C₃H₂N₇ groups"}, {"frequency_cm-1": 438, "symmetry": "B", "area_percent_of_strongest": 1, "kinetic_energy_and_motion": "N 81%, C 17%; bends C₃H₂N₇ groups"}, {"frequency_cm-1": 439, "symmetry": "A", "area_percent_of_strongest": 8, "kinetic_energy_and_motion": "N 81%, C 16%; bends C₃H₂N₇ groups"}, {"frequency_cm-1": 498, "symmetry": "A", "area_percent_of_strongest": 2, "kinetic_energy_and_motion": "N 74%, C 23%; bends C₃H₂N₇ groups"}, {"frequency_cm-1": 498, "symmetry": "B", "area_percent_of_strongest": 1, "kinetic_energy_and_motion": "N 74%, C 23%; bends C₃H₂N₇ groups"}, {"frequency_cm-1": 611, "symmetry": "A", "area_percent_of_strongest": "<1", "kinetic_energy_and_motion": "H 95%; turns H₂O groups"}, {"frequency_cm-1": 625, "symmetry": "B", "area_percent_of_strongest": "<1", "kinetic_energy_and_motion": "H 91%; turns H₂O groups"}, {"frequency_cm-1": 660, "symmetry": "A", "area_percent_of_strongest": "<1", "kinetic_energy_and_motion": "N 61%, C 21%, H 18%; bends C₃H₂N₇ groups"}, {"frequency_cm-1": 662, "symmetry": "B", "area_percent_of_strongest": "<1", "kinetic_energy_and_motion": "N 59%, C 21%, H 20%; bends C₃H₂N₇ groups"}, {"frequency_cm-1": 736, "symmetry": "B", "area_percent_of_strongest": "<1", "kinetic_energy_and_motion": "N 50%, H 39%; bends C₃H₂N₇ groups"}, {"frequency_cm-1": 738, "symmetry": "A", "area_percent_of_strongest": "<1", "kinetic_energy_and_motion": "C 34%, N 34%, H 30%; bends C₃H₂N₇ groups"}, {"frequency_cm-1": 739, "symmetry": "A", "area_percent_of_strongest": "<1", "kinetic_energy_and_motion": "H 55%, N 31%"}, {"frequency_cm-1": 740, "symmetry": "B", "area_percent_of_strongest": "<1", "kinetic_energy_and_motion": "N 48%, C 39%; bends C₃H₂N₇ groups"}, {"frequency_cm-1": 746, "symmetry": "A", "area_percent_of_strongest": "<1", "kinetic_energy_and_motion": "N 86%; bends C₃H₂N₇ groups"}, {"frequency_cm-1": 753, "symmetry": "B", "area_percent_of_strongest": "<1", "kinetic_energy_and_motion": "N 53%, H 45%"}, {"frequency_cm-1": 797, "symmetry": "B", "area_percent_of_strongest": "<1", "kinetic_energy_and_motion": "C 71%, N 29%; bends C₃H₂N₇ groups"}, {"frequency_cm-1": 797, "symmetry": "A", "area_percent_of_strongest": 2, "kinetic_energy_and_motion": "C 71%, N 29%; bends C₃H₂N₇ groups"}, {"frequency_cm-1": 815, "symmetry": "A", "area_percent_of_strongest": 2, "kinetic_energy_and_motion": "H 96%; turns H₂O groups"}, {"frequency_cm-1": 818, "symmetry": "B", "area_percent_of_strongest": "<1", "kinetic_energy_and_motion": "H 96%; turns H₂O groups"}, {"frequency_cm-1": 908, "symmetry": "B", "area_percent_of_strongest": "<1", "kinetic_energy_and_motion": "H 73%, C 25%; bends C₃H₂N₇ groups"}, {"frequency_cm-1": 908, "symmetry": "A", "area_percent_of_strongest": "<1", "kinetic_energy_and_motion": "H 73%, C 25%; bends C₃H₂N₇ groups"}, {"frequency_cm-1": 966, "symmetry": "A", "area_percent_of_strongest": 8, "kinetic_energy_and_motion": "N 43%, H 41%, C 16%; bends C₃H₂N₇ groups"}, {"frequency_cm-1": 969, "symmetry": "B", "area_percent_of_strongest": 2, "kinetic_energy_and_motion": "H 44%, N 41%, C 15%; bends C₃H₂N₇ groups"}, {"frequency_cm-1": 995, "symmetry": "B", "area_percent_of_strongest": "<1", "kinetic_energy_and_motion": "N 71%, C 19%; bends C₃H₂N₇ groups"}, {"frequency_cm-1": 997, "symmetry": "A", "area_percent_of_strongest": 4, "kinetic_energy_and_motion": "N 73%, C 19%; bends C₃H₂N₇ groups"}, {"frequency_cm-1": 1014, "symmetry": "A", "area_percent_of_strongest": "<1", "kinetic_energy_and_motion": "H 58%, N 31%; bends C₃H₂N₇ groups"}, {"frequency_cm-1": 1016, "symmetry": "B", "area_percent_of_strongest": 1, "kinetic_energy_and_motion": "H 55%, N 33%; bends C₃H₂N₇ groups"}, {"frequency_cm-1": 1076, "symmetry": "A", "area_percent_of_strongest": 3, "kinetic_energy_and_motion": "N 87%; bends C₃H₂N₇ groups"}, {"frequency_cm-1": 1076, "symmetry": "B", "area_percent_of_strongest": "<1", "kinetic_energy_and_motion": "N 91%; bends C₃H₂N₇ groups"}, {"frequency_cm-1": 1078, "symmetry": "A", "area_percent_of_strongest": 15, "kinetic_energy_and_motion": "N 88%"}, {"frequency_cm-1": 1081, "symmetry": "B", "area_percent_of_strongest": "<1", "kinetic_energy_and_motion": "N 91%"}, {"frequency_cm-1": 1113, "symmetry": "B", "area_percent_of_strongest": "<1", "kinetic_energy_and_motion": "N 81%, H 17%; stretches N–N antisymmetrically"}, {"frequency_cm-1": 1119, "symmetry": "A", "area_percent_of_strongest": 14, "kinetic_energy_and_motion": "N 96%; stretches N–N antisymmetrically"}, {"frequency_cm-1": 1121, "symmetry": "A", "area_percent_of_strongest": 4, "kinetic_energy_and_motion": "N 65%, H 32%"}, {"frequency_cm-1": 1133, "symmetry": "B", "area_percent_of_strongest": 3, "kinetic_energy_and_motion": "N 79%, H 18%; stretches N–N antisymmetrically"}, {"frequency_cm-1": 1189, "symmetry": "A", "area_percent_of_strongest": 4, "kinetic_energy_and_motion": "N 98%; stretches N–N"}, {"frequency_cm-1": 1189, "symmetry": "B", "area_percent_of_strongest": 2, "kinetic_energy_and_motion": "N 96%; stretches N–N"}, {"frequency_cm-1": 1208, "symmetry": "B", "area_percent_of_strongest": 2, "kinetic_energy_and_motion": "N 56%, H 28%, C 15%"}, {"frequency_cm-1": 1210, "symmetry": "A", "area_percent_of_strongest": 17, "kinetic_energy_and_motion": "N 57%, H 28%"}, {"frequency_cm-1": 1231, "symmetry": "A", "area_percent_of_strongest": "<1", "kinetic_energy_and_motion": "N 78%; stretches N–N symmetrically"}, {"frequency_cm-1": 1233, "symmetry": "B", "area_percent_of_strongest": 1, "kinetic_energy_and_motion": "N 79%; stretches N–N symmetrically"}, {"frequency_cm-1": 1284, "symmetry": "A", "area_percent_of_strongest": 8, "kinetic_energy_and_motion": "N 49%, C 38%; stretches C–N"}, {"frequency_cm-1": 1288, "symmetry": "B", "area_percent_of_strongest": "<1", "kinetic_energy_and_motion": "N 46%, C 39%; stretches C–N"}, {"frequency_cm-1": 1312, "symmetry": "A", "area_percent_of_strongest": 7, "kinetic_energy_and_motion": "N 50%, C 43%; stretches C–N"}, {"frequency_cm-1": 1313, "symmetry": "B", "area_percent_of_strongest": 1, "kinetic_energy_and_motion": "N 50%, C 44%; stretches C–N"}, {"frequency_cm-1": 1351, "symmetry": "A", "area_percent_of_strongest": 1, "kinetic_energy_and_motion": "C 53%, N 43%; stretches C–N"}, {"frequency_cm-1": 1352, "symmetry": "B", "area_percent_of_strongest": "<1", "kinetic_energy_and_motion": "C 52%, N 43%; stretches C–N"}, {"frequency_cm-1": 1411, "symmetry": "B", "area_percent_of_strongest": "<1", "kinetic_energy_and_motion": "C 61%, N 32%; stretches C–N antisymmetrically"}, {"frequency_cm-1": 1415, "symmetry": "A", "area_percent_of_strongest": 6, "kinetic_energy_and_motion": "C 61%, N 32%; stretches C–N antisymmetrically"}, {"frequency_cm-1": 1500, "symmetry": "A", "area_percent_of_strongest": 7, "kinetic_energy_and_motion": "C 62%, N 25%; stretches C–N"}, {"frequency_cm-1": 1503, "symmetry": "B", "area_percent_of_strongest": "<1", "kinetic_energy_and_motion": "C 62%, N 25%; stretches C–N"}, {"frequency_cm-1": 1596, "symmetry": "B", "area_percent_of_strongest": 13, "kinetic_energy_and_motion": "C 68%, H 23%"}, {"frequency_cm-1": 1597, "symmetry": "A", "area_percent_of_strongest": 100, "kinetic_energy_and_motion": "C 58%, H 31%"}, {"frequency_cm-1": 1597, "symmetry": "A", "area_percent_of_strongest": 47, "kinetic_energy_and_motion": "C 42%, H 39%, N 19%"}, {"frequency_cm-1": 1599, "symmetry": "B", "area_percent_of_strongest": 3, "kinetic_energy_and_motion": "H 46%, C 33%, N 21%"}, {"frequency_cm-1": 1638, "symmetry": "B", "area_percent_of_strongest": "<1", "kinetic_energy_and_motion": "H 94%; bends H₂O groups"}, {"frequency_cm-1": 1638, "symmetry": "A", "area_percent_of_strongest": "<1", "kinetic_energy_and_motion": "H 93%; bends H₂O groups"}, {"frequency_cm-1": 2791, "symmetry": "A", "area_percent_of_strongest": 71, "kinetic_energy_and_motion": "H 89%; stretches N–H"}, {"frequency_cm-1": 2796, "symmetry": "B", "area_percent_of_strongest": 13, "kinetic_energy_and_motion": "H 89%; stretches N–H"}, {"frequency_cm-1": 3259, "symmetry": "A", "area_percent_of_strongest": 13, "kinetic_energy_and_motion": "H 91%; stretches C–H"}, {"frequency_cm-1": 3260, "symmetry": "B", "area_percent_of_strongest": 4, "kinetic_energy_and_motion": "H 91%; stretches C–H"}, {"frequency_cm-1": 3419, "symmetry": "B", "area_percent_of_strongest": 15, "kinetic_energy_and_motion": "H 96%; stretches O–H symmetrically"}, {"frequency_cm-1": 3422, "symmetry": "A", "area_percent_of_strongest": 29, "kinetic_energy_and_motion": "H 96%; stretches O–H symmetrically"}, {"frequency_cm-1": 3459, "symmetry": "A", "area_percent_of_strongest": 3, "kinetic_energy_and_motion": "H 92%; stretches O–H antisymmetrically"}, {"frequency_cm-1": 3493, "symmetry": "B", "area_percent_of_strongest": 3, "kinetic_energy_and_motion": "H 92%; stretches O–H antisymmetrically"}], "optical_modes_by_where_symmetry_allows_them": {"Raman and infrared": "47A + 46B"}, "mean_electronic_permittivity": 2.65}, "ground_state": {"method": "r²SCAN+rVV10", "program": "dft", "energy_above_hull_meV_per_atom": 187, "magnetic_order": "none"}, "notes_on_the_results": {"notes": ["The line at 2791 cm⁻¹ is 71% as strong as the strongest, so the calculation's error could make them change places.", "A spectrum might not resolve the strongest and the lines at 1596.0 and 1597.5 cm⁻¹. As one line, they would have an efficiency of 237 × 10⁻⁹ per cm and steradian, but only vibrations that symmetry makes equal count as one line here.", "In the vibration at 1597 cm⁻¹, with the largest move of an atom taken as 0.1 Å, the first-order changes of length include +0.01 to +0.02 Å for C–N (1.33 to 1.36 Å long, and changing most at 1.34) and −0.05 Å for C–C (1.45 Å long).", "For the three strongest lines, the sites with at least 15% of the kinetic energy are: H1 (31%), C1 (28%) and C3 (26%) in the A line at 1597 cm⁻¹; H1 (89%) in the A line at 2791 cm⁻¹; H1 (37%), C3 (22%) and C1 (18%) in the A line at 1597 cm⁻¹. An element's sites are numbered in the structure's order.", "Polar modes are given at their transverse frequencies, with only the Raman area that is scattered within about 15 cm⁻¹ of those. Their longitudinal and oblique waves scatter at other frequencies, up to 3509 cm⁻¹, and are left out of the lines, the total and the shares."]}, "run_times": {"this_property": ["r²SCAN+rVV10 finite-difference Γ-point phonons with their ground state (32 atoms, 30 k-points): 5.0 min on 16 vCPUs (AMD EPYC).", "r²SCAN DFPT permittivity and Born charges with their ground state (32 atoms, 30 k-points, further k-points of its own for the field's response): 17 s on 16 vCPUs (AMD EPYC).", "r²SCAN DFPT Raman tensors and χ⁽²⁾ with their ground state (32 atoms, 20 k-points, 36-point k-mesh for the density and further k-points of its own for the field's response): 58 s on 16 vCPUs (AMD EPYC).", "Together these used 1.7 vCPU-hours."]}}